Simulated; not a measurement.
{"formula": "CuAuAl2Te4", "space_group": "I-4", "property": "Seebeck coefficient against doping and temperature", "of": {"carriers": "electrons"}, "method": {"name": "Boltzmann equation at a constant relaxation time, on HSE06's bands with spin–orbit coupling, as our own script fitted them to its levels and r²SCAN's", "program": "The DFT code and BoltzTraP2 26.3.1", "known_error": "In our only tests with gaps over 1 eV in r²SCAN, on three oxides and TiCoSb, whose gaps reach 2.2 eV, it fell short of all 14 measured coefficients, typically by a third."}, "notes": ["BoltzTraP2 interpolated the bands from 184 k-points that symmetry leaves distinct, and misses further points near the edges by about 2 meV.", "Each mass is that of one parabolic band with as many electrons and the same conductivity or Seebeck coefficient.", "The values without an axis are for grains of all orientations side by side.", "While one sign of carrier conducts, the coefficient depends on how the relaxation time changes with energy, and not on its length. The second set of values has scattering in proportion to the density of states, which in doped crystals missed measurements by more, nearly always falling short, and sometimes had the wrong sign.", "Doping only moves the Fermi level in the static crystal's bands, which is crude at 10²¹ per cm³. Phonon drag and polarons are left out, and whether the crystal can be so doped or so heated isn't calculated.", "The remaining notes are on the crystal's structure and ground state.", "r²SCAN+rVV10 puts Cu's and Ag's filled d levels too high, so such a compound's gap is typically 0.6 to 1.1 eV too narrow, and can close.", "With spin–orbit coupling a gap in r²SCAN+rVV10 is usually too narrow, so it needn't be nearer the real one than the gap without."], "caution": "Some of these results are doubtful; see the notes after them.", "values": {"net_doping_per_cm3": [1e+18, 1e+19, 1e+20, 1e+21], "seebeck_coefficient_microvolt_per_K": {"300 K": [-231, -82, -66, null], "600 K": [-332, -163, -126, null], "900 K": [-440, -265, -184, null]}, "seebeck_coefficient_with_scattering_by_density_of_states_microvolt_per_K": {"300 K": [-180, -44, 49, null], "600 K": [-264, -91, 34, null], "900 K": [-327, -142, -1, null]}, "seebeck_coefficient_by_axis_microvolt_per_K": {"a": {"300 K": [-232, -83, -66, null], "600 K": [-333, -164, -126, null], "900 K": [-442, -268, -185, null]}, "c": {"300 K": [-231, -81, -64, null], "600 K": [-329, -159, -124, null], "900 K": [-434, -260, -179, null]}}, "conductivity_over_relaxation_time_1e18_per_ohm_m_s": {"300 K": [0.21, 1.8, 12, null], "600 K": [0.18, 1.7, 11, null], "900 K": [0.15, 1.4, 10, null]}, "conductivity_over_relaxation_time_by_axis_1e18_per_ohm_m_s": {"a": {"300 K": [0.21, 1.9, 13, null], "600 K": [0.19, 1.7, 12, null], "900 K": [0.15, 1.4, 11, null]}, "c": {"300 K": [0.2, 1.7, 11, null], "600 K": [0.17, 1.6, 10, null], "900 K": [0.14, 1.3, 9.0, null]}}, "undoped_seebeck_coefficient_microvolt_per_K": {"900 K": -517}, "undoped_seebeck_coefficient_with_scattering_by_density_of_states_microvolt_per_K": {"900 K": -887}, "undoped_seebeck_coefficient_by_axis_microvolt_per_K": {"a": {"900 K": -538}, "c": {"900 K": -471}}, "undoped_conductivity_over_relaxation_time_1e18_per_ohm_m_s": {"900 K": 0.00017}, "undoped_conductivity_over_relaxation_time_by_axis_1e18_per_ohm_m_s": {"a": {"900 K": 0.00017}, "c": {"900 K": 0.00016}}, "undoped_carriers_of_each_sign_per_cm3": {"900 K": 860000000000000.0}, "fermi_level_above_the_conduction_band_bottom_eV": {"300 K": [0.0, 0.12, 0.37, null], "600 K": [-0.06, 0.09, 0.33, null], "900 K": [-0.17, 0.03, 0.27, null]}, "conductivity_mass_in_electron_masses": {"300 K": [0.14, 0.15, 0.24, null], "600 K": [0.15, 0.17, 0.25, null], "900 K": [0.19, 0.2, 0.28, null]}, "seebeck_mass_in_electron_masses": {"300 K": [0.13, 0.13, 0.48, null], "600 K": [0.14, 0.16, 0.52, null], "900 K": [0.22, 0.26, 0.6, null]}, "highest_power_factor_over_relaxation_time_1e10_W_per_m_K2_s": {"300 K": 13, "600 K": 43, "900 K": 74}, "doping_at_that_power_factor_per_cm3": {"300 K": 4e+20, "600 K": 5e+20, "900 K": 7e+20}, "seebeck_coefficient_at_that_power_factor_microvolt_per_K": {"300 K": -58, "600 K": -100, "900 K": -124}, "with_a_coefficient_of_at_least_100_microvolt_per_K": {"highest_power_factor_over_relaxation_time_1e10_W_per_m_K2_s": {"300 K": 1.4}, "doping_at_that_power_factor_per_cm3": {"300 K": 4e+18}, "seebeck_coefficient_at_that_power_factor_microvolt_per_K": {"300 K": -134}}, "gap_of_these_bands_eV": 1.62}, "structure": {"cell": {"a": 6.12, "c": 12.072}, "sites": [["Cu", "2a", 0, 0, 0], ["Au", "2c", 0, 0.5, 0.25], ["Al", "2b", 0, 0, 0.5], ["Al", "2d", 0, 0.5, 0.75], ["Te", "8g", 0.2388, 0.2521, 0.88]], "relaxed_in": "r²SCAN+rVV10", "starting_structure": "a calculated one from the Open Quantum Materials Database"}, "ground_state": {"method": "r²SCAN+rVV10", "program": "dft", "energy_above_hull_meV_per_atom": 24, "magnetic_order": "none"}, "notes_on_the_results": {"notes": ["The bands are r²SCAN's, corrected by a fit to HSE06's own levels at 39 k-points. Near the edges the fit misses a point that is left out of it by about 3 meV, on average.", "The bands have a gap of 1.62 eV, against a gap of 1.16 eV in r²SCAN with spin–orbit coupling.", "Within 0.3 eV of their bottom, the conduction bands have minima at Γ (one valley).", "The undoped values hang on the gap, and the coefficient above all on the assumption that electrons and holes have the same relaxation time. At 900 K they hold only for a perfect crystal, since a real one's defects can outnumber so few carriers. At 900 K the coefficient can be tens of μV/K off, since the sums count no state over 18 kT from the Fermi level. At 300 and 600 K the gap is too wide for the sums to give them.", "A null Seebeck coefficient at one doping is where the Fermi level would lie over 0.5 eV beyond the gap, which wasn't calculated.", "The highest power factor is sought among the dopings of 10¹⁷ to 10²¹ per cm³ that give the coefficient the carriers' own sign, and leave the Fermi level within 0.5 eV of the gap. At 300, 600 and 900 K it is still rising at one of those limits. At 300 K its coefficient is under 100 μV/K in size, so the carriers' own conduction of heat would leave a poor thermoelectric."]}, "run_times": {"this_property": ["r²SCAN single point, 2 runs (8 atoms): 12 s (4×4×4 k-mesh) and 18 s (200 k-points) on 4 vCPUs (AMD EPYC).", "r²SCAN single point with band energies, 2 runs (8 atoms, 4×4×4 k-mesh): 18 s (bands at 28 k-points) and 24 s (bands at 62 k-points) on 4 vCPUs (AMD EPYC).", "r²SCAN+SOC single point with band energies, 5 runs (8 atoms, 4×4×4 k-mesh): from 10 s (bands at 34 k-points) to 38 s (bands at 109 k-points) on 16 vCPUs (AMD EPYC), summing to 1.7 min.", "r²SCAN+SOC single point with band energies (8 atoms, 4×4×4 k-mesh, bands at 4 k-points): 23 s on 4 vCPUs (AMD EPYC).", "Gaussian-process model of a hybrid's correction to the bands, 3 runs: 1 s each on 4 vCPUs (Intel Xeon), summing to 3 s.", "HSE06+SOC single point with band energies, 2 runs (8 atoms, 16 k-points, light settings): 2.1 min (bands at 15 k-points) and 2.3 min (bands at 19 k-points) on 16 vCPUs (AMD EPYC).", "BoltzTraP2, band interpolation and Boltzmann transport (8 atoms, 16 bands, 184 irreducible k-points): 13 s on 4 vCPUs (Intel Xeon).", "BoltzTraP2, band interpolation and search for valleys (8 atoms, 16 bands, 184 irreducible k-points): 11 s on 4 vCPUs (Intel Xeon).", "Together these used 1.8 vCPU-hours."]}}